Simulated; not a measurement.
{"formula": "LuPdAs", "space_group": "P-62m", "property": "Bader charges", "method": {"name": "r²SCAN, with Bader's analysis of the density", "program": "our DFT code", "known_error": "In our tests on over 100 crystals, our DFT code's and VASP's mean charges of an element differed by 0.01 e in the median, and by about 0.3 e at most, in perchlorates, where our DFT code's match a calculation with all the electrons."}, "notes": ["Sites are numbered by element in the order of the structure's list, and are given only where an element's atoms differ by 0.05 e or more.", "A Bader charge is not an oxidation state: in a salt it's usually smaller, and in an alloy it also counts how the atoms share the space.", "Our own script averages the atoms' charges, and gives any maximum of the density on a bond between two like atoms of a non-metal or metalloid to those atoms.", "Electrons between the atoms, as in an electride, count as an atom's unless the density has a maximum there."], "caution": "The crystal's structure or ground state is in some doubt; see the notes after the results.", "structure": {"cell": {"a": 6.979, "c": 3.921}, "sites": [["Lu", "3f", 0.4028, 0, 0], ["Pd", "3g", 0.7333, 0, 0.5], ["As", "1a", 0, 0, 0], ["As", "2d", "1/3", "2/3", 0.5]], "relaxed_in": "r²SCAN", "starting_structure": "a calculated one from the Open Quantum Materials Database"}, "values": {"mean_charges_e": {"Lu": 1.7, "Pd": -0.6, "As": -1.1}, "charges_of_unlike_sites_e": {"As1": -0.83, "As2": -1.24}, "mean_basin_volumes_Å3": {"Lu": 14.2, "Pd": 19.6, "As": 21.3}}, "ground_state": {"method": "r²SCAN", "program": "our DFT code", "energy_above_hull_meV_per_atom": 27, "magnetic_order": "none"}, "notes_on_the_results": {"notes": ["The remaining notes are on the crystal's structure and ground state.", "Another structure of this formula, one built by analogy with a form of TmPdAs, in space group Pnma, lies 12 meV per atom below the crystal."]}, "run_times": {"this_property": ["Our DFT code, r²SCAN single point with Bader charges (9 atoms, 637 k-points): 43 s on 4 vCPUs (AMD EPYC)."]}}